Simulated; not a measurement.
{"material": "amorphous Zr₀.₈Al₀.₂O₁.₃₈N₀.₃₅ on Ge", "family": "amorphous insulators on silicon, germanium and other cubic channels", "design": {"channel": "Ge", "host": "Zr", "guest": "Al", "share": 0.2, "nitrogen": 0.2}, "what": "one periodic stack of amorphous Zr₀.₈Al₀.₂O₁.₃₈N₀.₃₅ and Ge(001), with two interfaces", "formula": "Al10Zr40Ge88N20O81", "method": "A stack is periodic, with two abrupt interfaces on Ge(001), and has no native oxide, interlayer, hydrogen or fixed charge. The insulator has just enough extra anions to take the electrons of the faces' cut bonds. The insulator was melted and quenched between the faces by the learned potential PET-MAD, with every mass set to 25 u, under restraints that keep the channel whole, its back bonds free of anions, the anions apart and the film unpolarised. Then r²SCAN relaxed it for up to about eight steps at one k-point, with the channel's inner planes held, and lined up the two sides by the potentials at their atoms. The insulator's edges are medians over 6 cells of the glass alone, which PET-MAD quenched and r²SCAN relaxed. They are from PBE0 with 1/ε∞ of exact exchange, in one snapshot of PET-MAD's zero-point and 300 K vibrations. The channel's edges are HSE06's at r²SCAN's lattice, with the valence edge raised as spin–orbit coupling raises r²SCAN's. The code is our DFT code, but for the channel's lattice and spin–orbit shift and the glass's ε∞, which are VASP's.", "check_against_measurements": {"summary": "This method failed its check, against internal photoemission from one group on 12 channels and photoemission from seven groups on silicon. Between channels, a change in the insulator's conduction edge over the channel's valence edge was 0.68 eV off (root mean square), where 0.5 was allowed and predicting no change gives 0.70. A change of insulator was 0.69 eV off for electrons, against 0.64, and 0.87 for holes, against 0.92. Without silica, both were about twice as far off as predicting no change. Against internal photoemission, the conduction edges of insulators other than silica lay 0.5 eV too low on silicon, on average, and 0.5 eV too high on germanium. Barriers for holes were 0.7 eV too high on average, and Al₂O₃'s and HfO₂'s on silicon 0.9 to 2.3 eV too high. Nine of the alloy channels weren't compared, SiGe among them. The channel's gap, which the barrier for electrons subtracts, is unchecked, as are the density, the permittivity and the bonds.", "properties": {}}, "caveats": ["The potential feels no long-range field, and it sets where the ions near the interface end up, and so the interface's dipole. Melting eight pairs again in r²SCAN moved their mean barriers by up to 0.7 eV, and the standard errors leave that out.", "A stack has a gap if r²SCAN gives it over 0.3 eV at its one k-point. The others are averaged in, and the mean is unsound if they are the majority.", "By our own rule, a cell is partly crystallised if its cations' strongest Bragg peak is over half a perfect crystal's. Glassy ones have 0.15 to 0.4 of it, and some lie between.", "The hybrid's gaps of these glasses can miss those of real films by about 2 eV either way. Silica's is 9.9 eV against a measured 8.9 (Afanas'ev and Stesmans, 2000)."], "this_stack": {"electron_barrier_ev": 1.481, "hole_barrier_ev": 2.319, "r2scan_gap_at_one_k_point_ev": 0.414}, "mean_of_all_stacks": {"electron_barrier_ev": 1.88, "hole_barrier_ev": 1.919, "percent_with_a_gap": 80.0}, "partly_crystallised": false, "strongest_bragg_peak_of_the_cations": 0.203, "mean_atom_of_the_channel_faces": {"bonds_to_insulator_anions": 1.938, "bonds_to_insulator_cations": 0.062, "bonds_along_the_face": 0.0, "share_with_under_four_bonds": 0.062}, "largest_force_left_ev_angstrom": 0.342, "quench_ps": 13.8, "structure_from_learned_potential": {"lattice_angstrom": [[11.361, 0.0, 0.0], [0.0, 11.361, 0.0], [0.0, 0.0, 31.623]], "sites_fractional": [["Ge", 0.9871, 0.9888, 0.4435], ["Ge", 0.2753, 0.2953, 0.4577], ["Ge", 0.9783, 0.4929, 0.4422], ["Ge", 0.2012, 0.6868, 0.4505], ["Ge", 0.4854, 0.0161, 0.4519], ["Ge", 0.7763, 0.2958, 0.4452], ["Ge", 0.4656, 0.5029, 0.4535], ["Ge", 0.7835, 0.7821, 0.4554], ["Ge", 0.1256, 0.3729, 0.4047], ["Ge", 0.3692, 0.1464, 0.4068], ["Ge", 0.1324, 0.8673, 0.4079], ["Ge", 0.3636, 0.6254, 0.4013], ["Ge", 0.6139, 0.3909, 0.4067], ["Ge", 0.8748, 0.1355, 0.404], ["Ge", 0.6295, 0.8877, 0.411], ["Ge", 0.866, 0.6361, 0.4028], ["Ge", 0.0045, 0.251, 0.359], ["Ge", 0.2527, 0.004, 0.3623], ["Ge", 0.0016, 0.7531, 0.3595], ["Ge", 0.2467, 0.4958, 0.358], ["Ge", 0.5027, 0.2547, 0.3604], ["Ge", 0.7498, 0.0018, 0.3609], ["Ge", 0.5028, 0.7567, 0.3627], ["Ge", 0.7445, 0.5044, 0.3598], ["Ge", 0.125, 0.125, 0.3143], ["Ge", 0.375, 0.375, 0.3143], ["Ge", 0.125, 0.625, 0.3143], ["Ge", 0.375, 0.875, 0.3143], ["Ge", 0.625, 0.125, 0.3143], ["Ge", 0.875, 0.375, 0.3143], ["Ge", 0.625, 0.625, 0.3143], ["Ge", 0.875, 0.875, 0.3143], ["Ge", 0.0, 0.0, 0.2694], ["Ge", 0.25, 0.25, 0.2694], ["Ge", 0.0, 0.5, 0.2694], ["Ge", 0.25, 0.75, 0.2694], ["Ge", 0.5, 0.0, 0.2694], ["Ge", 0.75, 0.25, 0.2694], ["Ge", 0.5, 0.5, 0.2694], ["Ge", 0.75, 0.75, 0.2694], ["Ge", 0.125, 0.375, 0.2245], ["Ge", 0.375, 0.125, 0.2245], ["Ge", 0.125, 0.875, 0.2245], ["Ge", 0.375, 0.625, 0.2245], ["Ge", 0.625, 0.375, 0.2245], ["Ge", 0.875, 0.125, 0.2245], ["Ge", 0.625, 0.875, 0.2245], ["Ge", 0.875, 0.625, 0.2245], ["Ge", 0.0, 0.25, 0.1796], ["Ge", 0.25, 0.0, 0.1796], ["Ge", 0.0, 0.75, 0.1796], ["Ge", 0.25, 0.5, 0.1796], ["Ge", 0.5, 0.25, 0.1796], ["Ge", 0.75, 0.0, 0.1796], ["Ge", 0.5, 0.75, 0.1796], ["Ge", 0.75, 0.5, 0.1796], ["Ge", 0.125, 0.125, 0.1347], ["Ge", 0.375, 0.375, 0.1347], ["Ge", 0.125, 0.625, 0.1347], ["Ge", 0.375, 0.875, 0.1347], ["Ge", 0.625, 0.125, 0.1347], ["Ge", 0.875, 0.375, 0.1347], ["Ge", 0.625, 0.625, 0.1347], ["Ge", 0.875, 0.875, 0.1347], ["Ge", 0.0066, 0.9948, 0.0922], ["Ge", 0.2571, 0.2477, 0.0892], ["Ge", 0.0057, 0.4978, 0.0867], ["Ge", 0.2508, 0.7515, 0.0878], ["Ge", 0.4944, 0.0059, 0.0874], ["Ge", 0.7507, 0.2528, 0.0883], ["Ge", 0.5075, 0.4971, 0.089], ["Ge", 0.7561, 0.7444, 0.0912], ["Ge", 0.1424, 0.3747, 0.0436], ["Ge", 0.3758, 0.134, 0.0374], ["Ge", 0.1276, 0.8814, 0.0431], ["Ge", 0.3857, 0.628, 0.0461], ["Ge", 0.6328, 0.3794, 0.0394], ["Ge", 0.8904, 0.1275, 0.0513], ["Ge", 0.6324, 0.8769, 0.0511], ["Ge", 0.8889, 0.6361, 0.0427], ["Ge", 0.0285, 0.227, 0.0046], ["Ge", 0.2189, 0.0279, 0.9955], ["Ge", 0.9836, 0.7867, 0.9948], ["Ge", 0.2857, 0.4907, 0.0003], ["Ge", 0.4884, 0.2837, 0.9904], ["Ge", 0.7742, 0.9889, 0.0122], ["Ge", 0.5286, 0.7447, 0.0035], ["Ge", 0.7462, 0.5352, 0.9977], ["O", 0.9421, 0.334, 0.5562], ["O", 0.4107, 0.8788, 0.7319], ["O", 0.7715, 0.8012, 0.8932], ["N", 0.3517, 0.4223, 0.4827], ["Al", 0.6426, 0.8871, 0.5687], ["Zr", 0.3924, 0.9003, 0.9091], ["Al", 0.8014, 0.3598, 0.5282], ["O", 0.4428, 0.5312, 0.5857], ["O", 0.8483, 0.354, 0.6389], ["O", 0.2969, 0.9447, 0.9574], ["O", 0.6391, 0.6466, 0.978], ["Zr", 0.7039, 0.5423, 0.7505], ["O", 0.5139, 0.025, 0.8154], ["Zr", 0.6276, 0.7081, 0.9101], ["O", 0.3113, 0.0639, 0.6215], ["O", 0.4119, 0.8848, 0.4659], ["O", 0.7756, 0.2879, 0.9054], ["O", 0.056, 0.4325, 0.821], ["Zr", 0.7352, 0.033, 0.6948], ["O", 0.2128, 0.5941, 0.9675], ["O", 0.6761, 0.4336, 0.8002], ["O", 0.4523, 0.6614, 0.6883], ["Zr", 0.3957, 0.6551, 0.8483], ["O", 0.7379, 0.6963, 0.7155], ["Zr", 0.1742, 0.1146, 0.661], ["O", 0.7085, 0.9863, 0.5309], ["N", 0.1033, 0.1171, 0.9702], ["Zr", 0.4201, 0.3617, 0.606], ["N", 0.6031, 0.8483, 0.6575], ["O", 0.2359, 0.698, 0.72], ["O", 0.118, 0.5256, 0.5561], ["O", 0.8733, 0.0658, 0.9209], ["O", 0.0647, 0.5302, 0.7009], ["O", 0.331, 0.7213, 0.7937], ["O", 0.0843, 0.9806, 0.6298], ["Al", 0.6399, 0.6354, 0.5291], ["O", 0.3633, 0.3055, 0.6615], ["O", 0.5316, 0.5876, 0.4941], ["N", 0.5278, 0.09, 0.6897], ["O", 0.295, 0.0438, 0.7759], ["O", 0.7518, 0.7262, 0.5069], ["O", 0.0609, 0.9865, 0.8828], ["Zr", 0.6775, 0.9299, 0.8163], ["Zr", 0.4738, 0.9827, 0.6418], ["Zr", 0.5396, 0.2801, 0.6924], ["N", 0.877, 0.3992, 0.4741], ["O", 0.7205, 0.4974, 0.5476], ["Zr", 0.9489, 0.8307, 0.8894], ["O", 0.3368, 0.2721, 0.8883], ["Zr", 0.386, 0.8141, 0.5225], ["Zr", 0.7286, 0.462, 0.6123], ["O", 0.4617, 0.2177, 0.5701], ["N", 0.046, 0.2429, 0.6588], ["Zr", 0.0267, 0.8748, 0.6796], ["O", 0.2406, 0.5122, 0.6521], ["O", 0.2982, 0.5116, 0.8821], ["O", 0.1411, 0.1926, 0.5823], ["Zr", 0.0251, 0.6517, 0.5889], ["Zr", 0.8596, 0.7863, 0.7571], ["Al", 0.0229, 0.1076, 0.9175], ["O", 0.2234, 0.2088, 0.7149], ["Zr", 0.7432, 0.3121, 0.8427], ["Zr", 0.1716, 0.0447, 0.8326], ["O", 0.2882, 0.7498, 0.8889], ["N", 0.3961, 0.4081, 0.9697], ["O", 0.703, 0.2295, 0.7074], ["N", 0.6446, 0.9464, 0.7508], ["Zr", 0.8859, 0.9153, 0.5412], ["N", 0.6427, 0.6091, 0.6336], ["O", 0.6813, 0.0731, 0.9799], ["Zr", 0.7594, 0.7428, 0.6454], ["Al", 0.2801, 0.2002, 0.7655], ["O", 0.1535, 0.8872, 0.8106], ["N", 0.0957, 0.7368, 0.6416], ["O", 0.0555, 0.2416, 0.8899], ["O", 0.4084, 0.5108, 0.8073], ["N", 0.8952, 0.8912, 0.4739], ["Zr", 0.4503, 0.401, 0.9042], ["O", 0.8726, 0.2421, 0.8059], ["O", 0.8034, 0.5255, 0.9455], ["O", 0.8277, 0.12, 0.6483], ["O", 0.4876, 0.0925, 0.5024], ["N", 0.2831, 0.6851, 0.4986], ["O", 0.691, 0.1116, 0.8548], ["O", 0.7317, 0.2688, 0.5723], ["Zr", 0.1516, 0.6373, 0.9124], ["Zr", 0.7111, 0.1243, 0.9206], ["Zr", 0.8814, 0.2723, 0.6957], ["O", 0.2932, 0.4414, 0.7374], ["Zr", 0.9111, 0.4054, 0.9192], ["O", 0.2778, 0.376, 0.568], ["O", 0.0713, 0.4786, 0.9057], ["Zr", 0.2183, 0.8722, 0.6017], ["O", 0.7283, 0.769, 0.8027], ["Zr", 0.1831, 0.3541, 0.8669], ["O", 0.8602, 0.8826, 0.9833], ["O", 0.8496, 0.4605, 0.8587], ["Zr", 0.1196, 0.3283, 0.5434], ["N", 0.546, 0.76, 0.5589], ["O", 0.5575, 0.4265, 0.7311], ["O", 0.0162, 0.3428, 0.7421], ["N", 0.0285, 0.7587, 0.94], ["N", 0.2087, 0.217, 0.5024], ["Al", 0.951, 0.5517, 0.8291], ["O", 0.5359, 0.5666, 0.8887], ["O", 0.5487, 0.2606, 0.9376], ["O", 0.1685, 0.9705, 0.7048], ["N", 0.5473, 0.3068, 0.8509], ["O", 0.7814, 0.8433, 0.5907], ["Zr", 0.1871, 0.3827, 0.6917], ["O", 0.023, 0.8038, 0.5599], ["Zr", 0.4764, 0.0336, 0.7519], ["O", 0.5844, 0.3617, 0.6372], ["O", 0.9298, 0.0682, 0.5605], ["O", 0.3642, 0.841, 0.6374], ["O", 0.8536, 0.957, 0.802], ["Zr", 0.374, 0.5983, 0.7441], ["O", 0.9411, 0.3154, 0.9715], ["Zr", 0.3017, 0.1257, 0.5512], ["O", 0.5699, 0.015, 0.5904], ["O", 0.0355, 0.8103, 0.7413], ["O", 0.8716, 0.6088, 0.614], ["Zr", 0.4769, 0.1363, 0.8644], ["O", 0.5317, 0.0254, 0.9089], ["O", 0.081, 0.5913, 0.4686], ["Al", 0.0439, 0.2867, 0.7949], ["O", 0.0476, 0.1201, 0.7931], ["O", 0.8222, 0.443, 0.7163], ["Zr", 0.4761, 0.6855, 0.6219], ["Al", 0.8996, 0.0965, 0.7844], ["O", 0.7141, 0.2507, 0.4955], ["O", 0.5178, 0.7907, 0.8669], ["O", 0.4398, 0.2262, 0.7595], ["Al", 0.1648, 0.6295, 0.6768], ["N", 0.8927, 0.5986, 0.776], ["N", 0.2094, 0.2567, 0.8127], ["Zr", 0.5025, 0.3755, 0.7924], ["Zr", 0.928, 0.2023, 0.604], ["Al", 0.9595, 0.4942, 0.7383], ["O", 0.5077, 0.7966, 0.9495], ["O", 0.2969, 0.7088, 0.5795], ["Zr", 0.2967, 0.5523, 0.5429], ["N", 0.2807, 0.9477, 0.5472], ["O", 0.551, 0.6452, 0.7611], ["O", 0.3246, 0.0276, 0.8695], ["N", 0.8498, 0.8771, 0.69], ["Zr", 0.6231, 0.1459, 0.5433], ["Zr", 0.566, 0.7845, 0.7187], ["O", 0.0052, 0.6818, 0.859], ["O", 0.8745, 0.1048, 0.7303], ["Zr", 0.2244, 0.8577, 0.7549]]}, "structure_after_r2scan": {"lattice_angstrom": [[11.361, 0.0, 0.0], [0.0, 11.361, 0.0], [0.0, 0.0, 31.623]], "sites_fractional": [["Ge", 0.9802, 0.9724, 0.4381], ["Ge", 0.2707, 0.2908, 0.456], ["Ge", 0.9816, 0.491, 0.4415], ["Ge", 0.2123, 0.6789, 0.4463], ["Ge", 0.4871, 0.0101, 0.4475], ["Ge", 0.7893, 0.2872, 0.4471], ["Ge", 0.4703, 0.4902, 0.4527], ["Ge", 0.777, 0.7767, 0.4541], ["Ge", 0.1257, 0.3724, 0.4038], ["Ge", 0.3667, 0.1417, 0.4058], ["Ge", 0.1375, 0.8616, 0.407], ["Ge", 0.3729, 0.6149, 0.3999], ["Ge", 0.6214, 0.3796, 0.4084], ["Ge", 0.8792, 0.133, 0.4029], ["Ge", 0.6293, 0.8841, 0.4094], ["Ge", 0.8632, 0.6314, 0.4036], ["Ge", 0.0055, 0.2511, 0.3577], ["Ge", 0.2509, 0.0023, 0.3609], ["Ge", 0.9982, 0.7502, 0.3597], ["Ge", 0.2468, 0.4945, 0.3567], ["Ge", 0.503, 0.2518, 0.3602], ["Ge", 0.7501, 0.0, 0.36], ["Ge", 0.5021, 0.7547, 0.3614], ["Ge", 0.7425, 0.5006, 0.3597], ["Ge", 0.125, 0.125, 0.3143], ["Ge", 0.375, 0.375, 0.3143], ["Ge", 0.125, 0.625, 0.3143], ["Ge", 0.375, 0.875, 0.3143], ["Ge", 0.625, 0.125, 0.3143], ["Ge", 0.875, 0.375, 0.3143], ["Ge", 0.625, 0.625, 0.3143], ["Ge", 0.875, 0.875, 0.3143], ["Ge", 0.0, 0.0, 0.2694], ["Ge", 0.25, 0.25, 0.2694], ["Ge", 0.0, 0.5, 0.2694], ["Ge", 0.25, 0.75, 0.2694], ["Ge", 0.5, 0.0, 0.2694], ["Ge", 0.75, 0.25, 0.2694], ["Ge", 0.5, 0.5, 0.2694], ["Ge", 0.75, 0.75, 0.2694], ["Ge", 0.125, 0.375, 0.2245], ["Ge", 0.375, 0.125, 0.2245], ["Ge", 0.125, 0.875, 0.2245], ["Ge", 0.375, 0.625, 0.2245], ["Ge", 0.625, 0.375, 0.2245], ["Ge", 0.875, 0.125, 0.2245], ["Ge", 0.625, 0.875, 0.2245], ["Ge", 0.875, 0.625, 0.2245], ["Ge", 0.0, 0.25, 0.1796], ["Ge", 0.25, 0.0, 0.1796], ["Ge", 0.0, 0.75, 0.1796], ["Ge", 0.25, 0.5, 0.1796], ["Ge", 0.5, 0.25, 0.1796], ["Ge", 0.75, 0.0, 0.1796], ["Ge", 0.5, 0.75, 0.1796], ["Ge", 0.75, 0.5, 0.1796], ["Ge", 0.125, 0.125, 0.1347], ["Ge", 0.375, 0.375, 0.1347], ["Ge", 0.125, 0.625, 0.1347], ["Ge", 0.375, 0.875, 0.1347], ["Ge", 0.625, 0.125, 0.1347], ["Ge", 0.875, 0.375, 0.1347], ["Ge", 0.625, 0.625, 0.1347], ["Ge", 0.875, 0.875, 0.1347], ["Ge", 0.0039, 0.9949, 0.0916], ["Ge", 0.2568, 0.2454, 0.0894], ["Ge", 0.0054, 0.4952, 0.0878], ["Ge", 0.2494, 0.7503, 0.0891], ["Ge", 0.4959, 0.0036, 0.0883], ["Ge", 0.7508, 0.2502, 0.089], ["Ge", 0.506, 0.4977, 0.0898], ["Ge", 0.7549, 0.7433, 0.0921], ["Ge", 0.1364, 0.3674, 0.0437], ["Ge", 0.3735, 0.1265, 0.0378], ["Ge", 0.1233, 0.8743, 0.0433], ["Ge", 0.3782, 0.6232, 0.0468], ["Ge", 0.6278, 0.3737, 0.0411], ["Ge", 0.883, 0.1225, 0.0489], ["Ge", 0.6304, 0.8726, 0.051], ["Ge", 0.8839, 0.6297, 0.044], ["Ge", 0.0233, 0.2204, 0.0034], ["Ge", 0.2151, 0.02, 0.9969], ["Ge", 0.9805, 0.7729, 0.996], ["Ge", 0.2833, 0.479, 0.0024], ["Ge", 0.4843, 0.2769, 0.9935], ["Ge", 0.772, 0.9776, 0.0095], ["Ge", 0.519, 0.741, 0.0059], ["Ge", 0.7339, 0.5324, 0.0016], ["O", 0.9203, 0.3076, 0.5589], ["O", 0.4017, 0.8601, 0.7349], ["O", 0.7613, 0.7752, 0.8972], ["N", 0.351, 0.4149, 0.4814], ["Al", 0.63, 0.8782, 0.5671], ["Zr", 0.3778, 0.8836, 0.9097], ["Al", 0.7903, 0.3563, 0.5295], ["O", 0.4191, 0.5175, 0.5846], ["O", 0.8272, 0.3338, 0.6372], ["O", 0.286, 0.9336, 0.9578], ["O", 0.6257, 0.6394, 0.9816], ["Zr", 0.6918, 0.5304, 0.751], ["O", 0.5076, 0.0149, 0.8146], ["Zr", 0.6134, 0.6915, 0.9129], ["O", 0.2936, 0.0412, 0.6199], ["O", 0.4197, 0.8867, 0.4709], ["O", 0.7637, 0.281, 0.9049], ["O", 0.046, 0.4161, 0.8218], ["Zr", 0.728, 0.0092, 0.6902], ["O", 0.2075, 0.5746, 0.9679], ["O", 0.6636, 0.4198, 0.8009], ["O", 0.4443, 0.652, 0.6873], ["Zr", 0.3825, 0.6396, 0.8494], ["O", 0.7277, 0.6821, 0.7149], ["Zr", 0.1795, 0.1144, 0.6647], ["O", 0.698, 0.979, 0.5305], ["N", 0.0984, 0.1067, 0.9711], ["Zr", 0.3895, 0.3439, 0.6032], ["N", 0.603, 0.8518, 0.6595], ["O", 0.2261, 0.6901, 0.7214], ["O", 0.0957, 0.5146, 0.5502], ["O", 0.8633, 0.0715, 0.9258], ["O", 0.0484, 0.529, 0.7004], ["O", 0.3158, 0.7098, 0.7962], ["O", 0.0688, 0.9909, 0.6314], ["Al", 0.6391, 0.6302, 0.5287], ["O", 0.3114, 0.2806, 0.6547], ["O", 0.5511, 0.5736, 0.4891], ["N", 0.4885, 0.0825, 0.6885], ["O", 0.2845, 0.0312, 0.778], ["O", 0.7471, 0.7286, 0.507], ["O", 0.0396, 0.9548, 0.8866], ["Zr", 0.6761, 0.931, 0.8133], ["Zr", 0.4622, 0.9694, 0.6397], ["Zr", 0.5256, 0.264, 0.694], ["N", 0.8945, 0.3888, 0.4772], ["O", 0.723, 0.4984, 0.5484], ["Zr", 0.938, 0.7999, 0.8922], ["O", 0.3309, 0.2546, 0.8901], ["Zr", 0.3735, 0.8075, 0.5234], ["Zr", 0.7012, 0.4347, 0.6115], ["O", 0.4324, 0.2014, 0.5668], ["N", 0.0386, 0.234, 0.6594], ["Zr", 0.0197, 0.8791, 0.6802], ["O", 0.2146, 0.5107, 0.6488], ["O", 0.2878, 0.492, 0.8826], ["O", 0.1196, 0.1862, 0.5772], ["Zr", 0.029, 0.6458, 0.591], ["Zr", 0.8523, 0.7761, 0.7563], ["Al", 0.0153, 0.0822, 0.9198], ["O", 0.2057, 0.2073, 0.7191], ["Zr", 0.7332, 0.297, 0.8416], ["Zr", 0.1495, 0.038, 0.8369], ["O", 0.2744, 0.7309, 0.8908], ["N", 0.3908, 0.3959, 0.9713], ["O", 0.6856, 0.2086, 0.7037], ["N", 0.6346, 0.9399, 0.7479], ["Zr", 0.8721, 0.8991, 0.5395], ["N", 0.6332, 0.5975, 0.6311], ["O", 0.6675, 0.0453, 0.977], ["Zr", 0.7553, 0.7287, 0.6443], ["Al", 0.2728, 0.1848, 0.7666], ["O", 0.1343, 0.8816, 0.8126], ["N", 0.0923, 0.7439, 0.6437], ["O", 0.0772, 0.1839, 0.8827], ["O", 0.3973, 0.4997, 0.8067], ["N", 0.8899, 0.8853, 0.4717], ["Zr", 0.4454, 0.3839, 0.9061], ["O", 0.8526, 0.2297, 0.8021], ["O", 0.7839, 0.5201, 0.9483], ["O", 0.8184, 0.1004, 0.6446], ["O", 0.5062, 0.1064, 0.4917], ["N", 0.2946, 0.6729, 0.4945], ["O", 0.6917, 0.095, 0.8549], ["O", 0.6822, 0.2856, 0.5695], ["Zr", 0.1439, 0.6103, 0.9133], ["Zr", 0.6986, 0.1161, 0.9205], ["Zr", 0.8675, 0.2602, 0.6938], ["O", 0.2838, 0.4388, 0.7327], ["Zr", 0.8881, 0.4042, 0.9205], ["O", 0.2533, 0.3662, 0.5632], ["O", 0.0603, 0.449, 0.9065], ["Zr", 0.2048, 0.8713, 0.602], ["O", 0.7236, 0.7673, 0.803], ["Zr", 0.1767, 0.3327, 0.8682], ["O", 0.8634, 0.8739, 0.9814], ["O", 0.8381, 0.448, 0.8584], ["Zr", 0.0899, 0.3258, 0.5366], ["N", 0.5346, 0.7469, 0.5584], ["O", 0.5473, 0.4129, 0.732], ["O", 0.0067, 0.3378, 0.7401], ["N", 0.0196, 0.7269, 0.9424], ["N", 0.1897, 0.2133, 0.4982], ["Al", 0.9407, 0.5345, 0.8283], ["O", 0.5255, 0.5475, 0.8909], ["O", 0.5478, 0.2509, 0.9413], ["O", 0.17, 0.9641, 0.7053], ["N", 0.5367, 0.2891, 0.8513], ["O", 0.7658, 0.8316, 0.5899], ["Zr", 0.1668, 0.3776, 0.69], ["O", 0.0107, 0.794, 0.5613], ["Zr", 0.4633, 0.0185, 0.7511], ["O", 0.5489, 0.3501, 0.6383], ["O", 0.9253, 0.048, 0.5586], ["O", 0.3615, 0.8236, 0.6311], ["O", 0.8485, 0.9528, 0.7964], ["Zr", 0.3635, 0.5914, 0.7445], ["O", 0.9376, 0.3051, 0.9681], ["Zr", 0.2698, 0.1199, 0.5493], ["O", 0.5519, 0.0051, 0.5869], ["O", 0.0275, 0.8071, 0.7415], ["O", 0.8761, 0.6118, 0.6168], ["Zr", 0.4565, 0.12, 0.8636], ["O", 0.5153, 0.0144, 0.9075], ["O", 0.0901, 0.5893, 0.4651], ["Al", 0.0482, 0.2818, 0.7914], ["O", 0.0424, 0.1186, 0.7914], ["O", 0.8075, 0.4292, 0.7154], ["Zr", 0.4669, 0.6645, 0.6206], ["Al", 0.8957, 0.0915, 0.7798], ["O", 0.7277, 0.2388, 0.4965], ["O", 0.5012, 0.7714, 0.8701], ["O", 0.4307, 0.2141, 0.7595], ["Al", 0.1518, 0.6282, 0.6781], ["N", 0.8805, 0.5865, 0.7758], ["N", 0.2089, 0.2545, 0.8118], ["Zr", 0.4902, 0.3628, 0.7932], ["Zr", 0.9391, 0.1738, 0.6049], ["Al", 0.9438, 0.4853, 0.7365], ["O", 0.4937, 0.7862, 0.9516], ["O", 0.2594, 0.6994, 0.5756], ["Zr", 0.2769, 0.5437, 0.5404], ["N", 0.2607, 0.9407, 0.5448], ["O", 0.5423, 0.6352, 0.7615], ["O", 0.3076, 0.0106, 0.8693], ["N", 0.8426, 0.8613, 0.6902], ["Zr", 0.6075, 0.1388, 0.5409], ["Zr", 0.5584, 0.7741, 0.7186], ["O", 0.9963, 0.657, 0.8604], ["O", 0.8703, 0.0943, 0.7256], ["Zr", 0.2119, 0.8489, 0.758]]}, "definitions": "The barrier for holes is the channel's valence edge less the insulator's, and that for electrons is the insulator's conduction edge less the channel's. By our own rule, the glass's valence edge passes over one filled level for every 20 anions, which in oxides usually puts it 0.2 to 0.7 eV under the highest, and with nitrogen can put it further. Its conduction edge passes over up to as many empty levels that are spread over fewer than ten atoms.", "run_times": ["r²SCAN and HSE06 on the channel's crystal in our DFT code (8 atoms): 44 s on 16 vCPUs (Intel Xeon).", "melt, quench and vibrations of the glass with PET-MAD, 6 runs (109 atoms): 1,829 to 2,073 s each on 4 vCPUs (AMD EPYC).", "r²SCAN relaxation of the glass in our DFT code, 6 runs (109 atoms): 206 to 485 s each on 16 vCPUs (AMD EPYC, Intel Xeon).", "levels of the glass in our DFT code, once with HSE06 and twice with dielectric-dependent PBE0, 6 runs (109 atoms): 236 to 750 s each on 16 vCPUs (AMD EPYC, Intel Xeon).", "melt and quench of the insulator on the channel with PET-MAD, 10 runs (239 atoms): 1,208 to 2,000 s each on 16 vCPUs (AMD EPYC).", "r²SCAN relaxation of the stack in our DFT code, 10 runs (239 atoms): 218 to 669 s each on 16 vCPUs (AMD EPYC, Intel Xeon)."]}